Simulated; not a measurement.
{"formula": "InAs3", "space_group": "R-3m", "property": "orbital make-up of the electronic states", "method": {"name": "r²SCAN, with Löwdin's projections of the states", "program": "our DFT code", "known_error": "In our tests on 61 crystals, our DFT code and VASP agreed within 0.05 eV on a centre and 1 point on a share nine times in ten, but another choice of orbitals often changes a share by 10 to 60% of itself, and typically moves a centre by 0.1 eV, or by 0.3 for an early metal's d and 0.7 for a metal's p."}, "notes": ["Our DFT code projects the states on free atoms' orbitals, made orthogonal by Löwdin's method, and our own script averages over energy, so counts and shares are approximate.", "A shell's centre is the mean energy of the middle 80% of its filled states, over all its element's atoms, and its marks are the means around their 10% and 90% points. Its count includes its share of the bonds, so a formally empty shell has one too.", "Energies are from the Fermi level, and states are counted down to −17 eV. A shell may have gaps between its marks, so its centre is a mean and needn't be a level. Weight in a distant band can pull a mark far out, and the centre too.", "Densities of states are of both spins, and are converged to about 5%, except beside narrow peaks and in dips. Those at the Fermi level are averaged over about 0.1 eV, so beside a steep edge they take in its tail.", "The rest of the states lies in shells that aren't named, such as most elements' outer s, or in no orbital, as between the atoms.", "These states are calculated without spin–orbit coupling, which would split In 5p."], "structure": {"cell": {"a": 7.888, "c": 10.464}, "sites": [["In", "6c", 0, 0, 0.2273], ["As", "18h", 0.1532, 0.8468, 0.5601]], "relaxed_in": "r²SCAN", "starting_structure": "a calculated one from the Alexandria database"}, "values": {"filled_shells": {"In 5s": {"electrons_per_atom": 1.2, "centre_eV": -5.2, "lower_mark_eV": -9.8, "upper_mark_eV": -2.1}, "In 5p": {"electrons_per_atom": 1.6, "centre_eV": null, "lower_mark_eV": null, "upper_mark_eV": -0.8}, "As 4s": {"electrons_per_atom": 1.7, "centre_eV": -10.45, "lower_mark_eV": -13.5, "upper_mark_eV": -4.8}, "As 4p": {"electrons_per_atom": 3.3, "centre_eV": -3.03, "lower_mark_eV": -7.9, "upper_mark_eV": -0.7}}, "states_at_the_fermi_level_per_eV_per_atom": 0.2, "mean_states_per_eV_per_atom_in_ranges_from_the_fermi_level": {"−1.5 to 0 eV": 0.53, "−0.3 to 0 eV": 0.3, "0 to 0.3 eV": 0.097, "0 to 1.5 eV": 0.15}, "shares_at_the_fermi_level_percent": {"As 4p": 78, "In 5p": 10, "In 5s": 5, "As 4s": 4, "the rest": 2}, "states_at_the_fermi_level_per_eV_per_atom_of_its_element": {"In 5s": 0.043, "In 5p": 0.082, "As 4s": 0.01, "As 4p": 0.21}}, "ground_state": {"method": "r²SCAN", "program": "our DFT code", "energy_above_hull_meV_per_atom": 74, "magnetic_order": "none"}, "notes_on_the_results": {"notes": ["Part of In 5p lies far down, among the s bands, which pull its lower mark down to −12.7 eV, and can pull its centre too, which comes out at −4.48 eV, so neither is given as a value.", "Within 1.5 eV of the Fermi level the density of states, per eV and atom and averaged over about 0.1 eV, is highest (0.72) at −1.10 eV. Within 1.5 eV of the Fermi level it is lowest (0.049) at +0.30 eV."]}, "run_times": {"this_property": ["Our DFT code, r²SCAN single point with density of states (8 atoms, 6×6×6 k-mesh, 12×12×12 k-mesh for the density of states): 12 s on 16 vCPUs (AMD EPYC)."]}}